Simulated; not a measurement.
{"formula": "CsLaMgI6", "space_group": "P312", "property": "refractive index and optical absorption", "method": {"name": "r²SCAN+rVV10 by independent particles, moved to HSE06's gap, without excitons, local fields, phonons or spin–orbit coupling", "program": "dft", "known_error": "In our tests on 54 crystals with direct gaps over 1.2 eV, it missed the refractive index measured below the gap by 3% on average, while Abbe numbers were about a quarter too high, and absorption near the edge was often only half the measured."}, "notes": ["If p, d or f levels of I form a band edge, spin–orbit coupling mixes them, which can brighten a weak or forbidden transition, though not one that parity forbids, and can shrink the spread between polarisations. r²SCAN+rVV10 misplaces the f levels of La, so the transitions from or to them are unreliable.", "The onsets rest on HSE06's gap, which is too narrow in such halides, and leave out excitons, which lower a real edge and so take back part of that error. In our tests on five, that gap lay from 1.5 eV under the measured edge of absorption to 0.3 above it.", "The remaining notes are on the crystal's structure and ground state.", "The gap of a halide in r²SCAN+rVV10 is typically 25 to 35% too narrow, by our tests.", "With spin–orbit coupling a gap in r²SCAN+rVV10 is usually too narrow, so it needn't be nearer the real one than the gap without."], "caution": "Some of these results are doubtful; see the notes after them.", "structure": {"cell": {"a": 7.886, "c": 8.25}, "sites": [["Cs", "1a", 0, 0, 0], ["La", "1d", "1/3", "2/3", 0.5], ["Mg", "1f", "2/3", "1/3", 0.5], ["I", "6l", 0.3814, 0.0222, 0.7132]], "relaxed_in": "r²SCAN+rVV10", "starting_structure": "a calculated one from the Alexandria database"}, "values": {"refractive_index_at_long_wavelengths": 1.87, "electronic_permittivity": 3.5, "refractive_index_at_589_nm": 1.93, "refractive_index_at_589_nm_by_polarisation": {"across c": 1.95, "along c": 1.9}, "birefringence_at_long_wavelengths": 0.034, "birefringence_at_589_nm": 0.043, "abbe_number": 19, "onset_of_direct_absorption_at_1_per_μm_eV": 4.21, "onset_above_band_gap_eV": 0.02, "onset_of_direct_absorption_at_10_per_μm_eV": 4.35, "direct_absorption_at_589_nm_per_μm": 0, "efficiency_of_an_ideal_solar_cell_0.5_μm_thick_by_direct_absorption_percent": 0.0}, "ground_state": {"method": "r²SCAN+rVV10", "program": "dft", "energy_above_hull_meV_per_atom": 77, "magnetic_order": "none"}, "notes_on_the_results": {"notes": ["Every transition is moved up by 0.56 eV, which makes the least direct gap 4.20 eV, as in HSE06. That is also its band gap.", "The transition across r²SCAN+rVV10's least direct gap, at Γ, is weak: its Kane energy 2|p|²/m is 0.62 eV, as a mean over polarisations (0.93 across c and 0.00 along c). That is summed over the 2 transitions within about 0.03 eV of the lowest. The first transition at that point whose mean Kane energy is 1 eV or more lies 0.40 eV higher.", "Some polarisation reaches 1 per μm at 4.21 eV, and at 4.30 eV all of them do, a spread of 0.09 eV. By axis, it is first reached at 4.21 eV across c and 4.30 eV along c.", "Up to 11 eV, the mean ε₂, smoothed by 0.1 eV, has peaks of 3.5 at 5.0 eV, 5.9 at 6.5 eV and 5.4 at 7.8 eV.", "Spin–orbit coupling, which is left out, narrows the least direct gap by 0.35 eV, and may move the onsets by as much."]}, "run_times": {"this_property": ["HSE06 single point with band energies (9 atoms, 3×3×3 k-mesh, bands at 5 k-points): 59 s on 16 vCPUs (Intel Xeon).", "r²SCAN+rVV10 single point with independent-particle optics (9 atoms, 4×4×4 k-mesh, 151 bands, k·p interpolation between the k-points): 2.1 min on 4 vCPUs (Intel Xeon).", "r²SCAN+rVV10 single point with independent-particle optics (9 atoms, 4×4×4 k-mesh, 1 k-point for the optics, 44 empty bands): 71 s on 4 vCPUs (Intel Xeon).", "Together these used 29 vCPU-minutes."]}}